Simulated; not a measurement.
{"formula": "SnS", "space_group": "Cmcm", "property": "phonon spectrum", "method": {"name": "harmonic phonons by finite displacements in r²SCAN+rVV10", "program": "Our DFT code for the forces and phonopy 4.13 for the interpolation, with our own scripts for the force constants and sums", "known_error": "In our tests of r²SCAN, 11 of 136 crystals with a measured structure had an imaginary mode, and in 7 crystals whose lowest mode was at 20i to 73i cm⁻¹, VASP's lay within 9 cm⁻¹ of it."}, "notes": ["The force constants are from frozen waves at 12 distinct wavevectors, on a superlattice that is at least 11 Å across.", "The LO–TO splitting is from Born charges and ε∞ found by perturbation theory in our DFT code with r²SCAN.", "The optical frequencies at Γ are without the shift of the longitudinal modes.", "The zone's boundary is listed only where a wave doubles the cell.", "The dispersion's lines are in the reciprocal axes of the conventional cell, and run from Γ up to the wave that doubles the primitive cell. A point with * is interpolated, which is least sure for the lowest branches, and can make a real mode imaginary. At ζ = 0 the longitudinal modes have their shift for that direction.", "A negative frequency is an imaginary one.", "Wavevectors q are in the reciprocal axes of the conventional cell. After ≡ comes the shortest equivalent one.", "The values leave out spin–orbit coupling.", "The remaining notes are on the crystal's structure and ground state.", "A real form can lie above another if it is made at high pressure or temperature. DFT can also misrank two forms, as r²SCAN puts rutile above anatase, and hcp Co above bcc."], "caution": "Some of these results are doubtful; see the notes after them.", "structure": {"cell": {"a": 4.062, "b": 11.565, "c": 4.063}, "sites": [["Sn", "4c", 0, 0.1251, 0.25], ["S", "4c", 0, 0.3476, 0.25]], "relaxed_in": "r²SCAN+rVV10", "starting_structure": "a measured one from the Crystallography Open Database"}, "values": {"has_imaginary_modes": true, "most_imaginary_frequency_cm-1": -94, "most_imaginary_at": "Γ", "highest_frequency_cm-1": 297, "optical_frequencies_at_gamma_cm-1": [-94, -63, -25, 27, 104, 171, 174, 232, 252], "highest_longitudinal_frequency_at_gamma_cm-1": 295, "frequencies_at_zone_boundary_cm-1": {"q = (1, 0, 0) ≡ (0, 1, 0)": [-62, -46, -28, 17, 43, 55, 60, 99, 158, 168, 246, 297], "q = (1/2, 1/2, 1/2)": [-53, -53, 43, 43, 75, 75, 78, 78, 177, 177, 252, 252], "q = (1/2, 1/2, 0)": [52, 61, 64, 80, 129, 132, 197, 201, 208, 210, 246, 269], "q = (1, 0, 1/2) ≡ (0, 1, 1/2)": [54, 54, 66, 66, 135, 135, 197, 197, 202, 202, 260, 260], "q = (0, 0, 1/2)": [54, 54, 75, 75, 126, 126, 201, 201, 213, 213, 253, 253]}, "dispersion_cm-1": {"(ζ, 0, 0)": {"ζ = 0": [-94, -25, 0, 0, 0, 27, 104, 171, 174, 232, 234, 252], "ζ = 1/4*": [-54, 22, 46, 81, 84, 92, 116, 194, 196, 216, 240, 252], "ζ = 1/2": [53, 61, 63, 80, 125, 135, 197, 201, 207, 210, 247, 268], "ζ = 3/4*": [-3, 20, 55, 59, 100, 103, 110, 160, 191, 193, 247, 287], "ζ = 1": [-62, -46, -28, 17, 43, 55, 60, 99, 158, 168, 246, 297]}, "(0, ζ, 0)": {"ζ = 0": [-94, -63, -25, 0, 0, 0, 27, 104, 171, 174, 252, 295], "ζ = 1/4*": [-89, -61, -22, 14, 16, 23, 26, 103, 171, 172, 252, 296], "ζ = 1/2": [-76, -60, -4, 18, 27, 33, 42, 101, 167, 170, 249, 297], "ζ = 3/4*": [-61, -58, -15, 15, 38, 50, 55, 100, 161, 169, 247, 297], "ζ = 1": [-62, -46, -28, 17, 43, 55, 60, 99, 158, 168, 246, 297]}, "(0, 0, ζ)": {"ζ = 0": [-63, -25, 0, 0, 0, 27, 104, 171, 174, 222, 232, 252], "ζ = 1/8*": [-31, -10, 21, 42, 46, 59, 102, 181, 182, 218, 233, 256], "ζ = 1/4*": [32, 35, 49, 71, 94, 103, 116, 197, 199, 213, 237, 261], "ζ = 3/8*": [49, 50, 66, 77, 118, 118, 169, 209, 210, 212, 245, 259], "ζ = 1/2": [54, 54, 75, 75, 126, 126, 201, 201, 213, 213, 253, 253]}}, "density_of_states": {"bin_width_cm-1": 20, "percent_of_modes": [1, 5, 14, 12, 7, 9, 4, 1, 7, 9, 8, 0, 12, 4, 1], "percent_imaginary": 5.1}, "mean_frequency_cm-1": null, "zero_point_energy_meV_per_atom": null, "vibrational_entropy_J_per_K_mol_atoms": null, "isochoric_heat_capacity_J_per_K_mol_atoms": null}, "ground_state": {"method": "r²SCAN+rVV10", "program": "our DFT code", "energy_above_hull_meV_per_atom": 23, "magnetic_order": "none"}, "notes_on_the_results": {"notes": ["There are imaginary modes at 7 of the 12 wavevectors that were calculated. The lowest calculated mode is 94i cm⁻¹ at Γ. It has 79% of its kinetic energy on S and 21% on Sn, and moves the atoms mostly along c. S moves furthest. So the crystal would distort at 0 K, unless zero-point motion prevents it. Heat can make such a structure stable, which harmonic phonons can't show.", "The sums over the modes don't count as values, since they need every mode to be real. With every imaginary mode, which is 5.1% of all, taken as a real one of the same size, the sums over the zone give a mean frequency of 131 cm⁻¹, a zero-point energy of 24.5 meV per atom, and at 298 K an entropy of 42.5 and a heat capacity of 23.9 J/(K·mol of atoms).", "The remaining notes are on the crystal's structure and ground state.", "The crystal lies 23 meV per atom above another structure of this formula, a measured one (COD 8104281) in space group Pnma.", "In r²SCAN+rVV10, a gap as narrow as this crystal's is often half the real one, or less."]}, "run_times": {"this_property": ["Our DFT code, r²SCAN+rVV10 single point, 43 runs: from 6 s (4 atoms, 768 k-points) to 30 s (16 atoms, 192 k-points) on 16 vCPUs (AMD EPYC), summing to 14 min.", "Our DFT code, r²SCAN DFPT permittivity and Born charges with their ground state (4 atoms, 240 k-points, 750-point k-mesh for the density and further k-points of its own for the field's response): 81 s on 4 vCPUs (AMD EPYC).", "phonopy, phonon spectrum and thermal properties from given force constants (4 atoms): 2 s on 4 vCPUs (Intel Xeon).", "phonopy, phonon density of states from given force constants (4 atoms): 1 s on 4 vCPUs (Intel Xeon).", "phonopy, phonon dispersion from given force constants (4 atoms): 2 s on 4 vCPUs (Intel Xeon).", "Together these used 3.7 vCPU-hours."]}}